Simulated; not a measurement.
{"formula": "Cs3AuGe4", "space_group": "Pmmn", "property": "infrared spectrum", "method": {"name": "r²SCAN, from the harmonic vibrations at Γ and the Born charges", "program": "dft", "known_error": "In our tests of r²SCAN on 200 measured infrared and Raman lines of 41 crystals, half of the frequencies were within 1.6% and nine in ten within 7%, soft ones worst, but no intensity was compared with a measurement."}, "notes": ["By symmetry, the optical modes are 8Ag + 3B1g + 6B2g + 7B3g, seen in Raman spectra alone; 7B1u + 6B2u + 5B3u, seen in infrared spectra alone; and 3Au, seen in neither.", "Only a few kinds of bond are examined in naming a mode's motion, so it may also stretch others.", "The lines are at their harmonic, transverse frequencies. Stability away from Γ wasn't calculated. Intensities are areas, averaged over directions and for a mole of the formula as it's written. A relative one has the largest as 100, and is null where symmetry forbids the line. Brackets give the direction of the field that is absorbed. Only the main shares of the kinetic energy are given.", "The values leave out spin–orbit coupling.", "The remaining notes are on the crystal's structure and ground state.", "In an intermetallic compound, boride, carbide or silicide of a transition metal, the gap in r²SCAN can be too wide as well as too narrow.", "With spin–orbit coupling a gap in r²SCAN is usually too narrow, so it needn't be nearer the real one than the gap without."], "caution": "Some of these results are doubtful; see the notes after them.", "values": {"infrared_active_lines": 18, "strongest_line_cm-1": 80, "its_intensity_km_per_mol": 65.4, "total_intensity_km_per_mol": 258, "highest_polar_longitudinal_frequency_cm-1": 265, "lines": [{"frequency_cm-1": 19, "symmetry": "B2g", "relative_intensity": null, "raman_active": true, "kinetic_energy": "Au 40%, Ge 34%, Cs 26%"}, {"frequency_cm-1": 25, "symmetry": "Ag", "relative_intensity": null, "raman_active": true, "kinetic_energy": "Ge 43%, Au 33%, Cs 23%"}, {"frequency_cm-1": 27, "symmetry": "B3g", "relative_intensity": null, "raman_active": true, "kinetic_energy": "Cs 99%"}, {"frequency_cm-1": 30, "symmetry": "B2u (∥ b)", "relative_intensity": 22, "raman_active": false, "kinetic_energy": "Cs 85%"}, {"frequency_cm-1": 31, "symmetry": "Au", "relative_intensity": null, "raman_active": false, "kinetic_energy": "Cs 88%"}, {"frequency_cm-1": 32, "symmetry": "B3u (∥ a)", "relative_intensity": 10, "raman_active": false, "kinetic_energy": "Cs 79%, Au 19%"}, {"frequency_cm-1": 38, "symmetry": "B3g", "relative_intensity": null, "raman_active": true, "kinetic_energy": "Au 49%, Cs 40%"}, {"frequency_cm-1": 40, "symmetry": "B1g", "relative_intensity": null, "raman_active": true, "kinetic_energy": "Ge 92%"}, {"frequency_cm-1": 41, "symmetry": "Au", "relative_intensity": null, "raman_active": false, "kinetic_energy": "Ge 88%"}, {"frequency_cm-1": 46, "symmetry": "Ag", "relative_intensity": null, "raman_active": true, "kinetic_energy": "Cs 100%"}, {"frequency_cm-1": 47, "symmetry": "B2u (∥ b)", "relative_intensity": 8, "raman_active": false, "kinetic_energy": "Cs 94%"}, {"frequency_cm-1": 51, "symmetry": "B3g", "relative_intensity": null, "raman_active": true, "kinetic_energy": "Cs 84%"}, {"frequency_cm-1": 52, "symmetry": "B2g", "relative_intensity": null, "raman_active": true, "kinetic_energy": "Cs 85%"}, {"frequency_cm-1": 54, "symmetry": "B1u (∥ c)", "relative_intensity": 27, "raman_active": false, "kinetic_energy": "Cs 66%, Au 20%"}, {"frequency_cm-1": 57, "symmetry": "B1u (∥ c)", "relative_intensity": 18, "raman_active": false, "kinetic_energy": "Cs 87%"}, {"frequency_cm-1": 57, "symmetry": "B1g", "relative_intensity": null, "raman_active": true, "kinetic_energy": "Cs 91%"}, {"frequency_cm-1": 58, "symmetry": "Ag", "relative_intensity": null, "raman_active": true, "kinetic_energy": "Cs 83%"}, {"frequency_cm-1": 63, "symmetry": "B3u (∥ a)", "relative_intensity": 8, "raman_active": false, "kinetic_energy": "Ge 55%, Au 40%"}, {"frequency_cm-1": 64, "symmetry": "B2g", "relative_intensity": null, "raman_active": true, "kinetic_energy": "Au 46%, Ge 37%, Cs 17%"}, {"frequency_cm-1": 67, "symmetry": "B3u (∥ a)", "relative_intensity": 99, "raman_active": false, "kinetic_energy": "Cs 71%, Ge 18%"}, {"frequency_cm-1": 67, "symmetry": "B2u (∥ b)", "relative_intensity": 0, "raman_active": false, "kinetic_energy": "Au 60%, Ge 30%"}, {"frequency_cm-1": 68, "symmetry": "Ag", "relative_intensity": null, "raman_active": true, "kinetic_energy": "Cs 92%"}, {"frequency_cm-1": 69, "symmetry": "B2g", "relative_intensity": null, "raman_active": true, "kinetic_energy": "Cs 71%, Ge 25%"}, {"frequency_cm-1": 70, "symmetry": "B3g", "relative_intensity": null, "raman_active": true, "kinetic_energy": "Ge 52%, Cs 47%"}, {"frequency_cm-1": 74, "symmetry": "B3g", "relative_intensity": null, "raman_active": true, "kinetic_energy": "Au 37%, Ge 35%, Cs 29%"}, {"frequency_cm-1": 77, "symmetry": "B1u (∥ c)", "relative_intensity": 0, "raman_active": false, "kinetic_energy": "Cs 99%"}, {"frequency_cm-1": 80, "symmetry": "B2u (∥ b)", "relative_intensity": 100, "raman_active": false, "kinetic_energy": "Cs 64%, Ge 35%"}, {"frequency_cm-1": 116, "symmetry": "B2g", "relative_intensity": null, "raman_active": true, "kinetic_energy": "Ge 92%", "motion": "stretches Au–Ge"}, {"frequency_cm-1": 116, "symmetry": "B3u (∥ a)", "relative_intensity": 11, "raman_active": false, "kinetic_energy": "Ge 91%", "motion": "stretches Au–Ge"}, {"frequency_cm-1": 123, "symmetry": "B2u (∥ b)", "relative_intensity": 5, "raman_active": false, "kinetic_energy": "Ge 90%", "motion": "stretches Au–Ge"}, {"frequency_cm-1": 123, "symmetry": "B3g", "relative_intensity": null, "raman_active": true, "kinetic_energy": "Ge 91%", "motion": "stretches Au–Ge"}, {"frequency_cm-1": 124, "symmetry": "Ag", "relative_intensity": null, "raman_active": true, "kinetic_energy": "Ge 62%, Au 36%", "motion": "stretches Au–Ge"}, {"frequency_cm-1": 124, "symmetry": "B1u (∥ c)", "relative_intensity": 82, "raman_active": false, "kinetic_energy": "Ge 62%, Au 36%", "motion": "stretches Au–Ge"}, {"frequency_cm-1": 167, "symmetry": "Au", "relative_intensity": null, "raman_active": false, "kinetic_energy": "Ge 100%", "motion": "stretches Ge–Ge"}, {"frequency_cm-1": 167, "symmetry": "B1g", "relative_intensity": null, "raman_active": true, "kinetic_energy": "Ge 100%", "motion": "stretches Ge–Ge"}, {"frequency_cm-1": 194, "symmetry": "Ag", "relative_intensity": null, "raman_active": true, "kinetic_energy": "Ge 100%", "motion": "stretches Au–Ge and Ge–Ge"}, {"frequency_cm-1": 194, "symmetry": "B1u (∥ c)", "relative_intensity": 0, "raman_active": false, "kinetic_energy": "Ge 100%", "motion": "stretches Au–Ge and Ge–Ge"}, {"frequency_cm-1": 202, "symmetry": "Ag", "relative_intensity": null, "raman_active": true, "kinetic_energy": "Ge 87%", "motion": "stretches Au–Ge and Ge–Ge"}, {"frequency_cm-1": 202, "symmetry": "B1u (∥ c)", "relative_intensity": 0, "raman_active": false, "kinetic_energy": "Ge 87%", "motion": "stretches Au–Ge and Ge–Ge"}, {"frequency_cm-1": 203, "symmetry": "B2g", "relative_intensity": null, "raman_active": true, "kinetic_energy": "Ge 100%", "motion": "stretches Ge–Ge"}, {"frequency_cm-1": 203, "symmetry": "B3u (∥ a)", "relative_intensity": 2, "raman_active": false, "kinetic_energy": "Ge 100%", "motion": "stretches Ge–Ge"}, {"frequency_cm-1": 204, "symmetry": "B3g", "relative_intensity": null, "raman_active": true, "kinetic_energy": "Ge 100%", "motion": "stretches Ge–Ge"}, {"frequency_cm-1": 204, "symmetry": "B2u (∥ b)", "relative_intensity": 1, "raman_active": false, "kinetic_energy": "Ge 100%", "motion": "stretches Ge–Ge"}, {"frequency_cm-1": 264, "symmetry": "Ag", "relative_intensity": null, "raman_active": true, "kinetic_energy": "Ge 100%", "motion": "stretches Ge–Ge"}, {"frequency_cm-1": 265, "symmetry": "B1u (∥ c)", "relative_intensity": 0, "raman_active": false, "kinetic_energy": "Ge 100%", "motion": "stretches Ge–Ge"}]}, "structure": {"origin_choice": 2, "cell": {"a": 7.268, "b": 13.158, "c": 6.162}, "sites": [["Cs", "2a", 0.25, 0.25, 0.0675], ["Cs", "4e", 0.25, 0.0159, 0.6572], ["Au", "2b", 0.25, 0.75, 0.8027], ["Ge", "4e", 0.25, 0.6461, 0.1658], ["Ge", "4f", 0.5636, 0.25, 0.564]], "relaxed_in": "r²SCAN", "starting_structure": "a measured one from the Crystallography Open Database"}, "ground_state": {"method": "r²SCAN", "program": "dft", "energy_above_hull_meV_per_atom": 0, "magnetic_order": "none"}, "notes_on_the_results": {"notes": ["The second strongest line, at 67 cm⁻¹, is 99% as strong as the strongest, so a small error could make them change places.", "The Born charges, as means over directions and each element's atoms, are 1.24 for Cs, −0.20 for Au and −0.88 for Ge. A line's dipole needn't follow from the mean Born charges, since their principal values run from 0.85 to 1.99 for Cs, from −0.71 to 0.79 for Au and from −1.21 to −0.60 for Ge.", "The lowest vibration at Γ, at 19 cm⁻¹, is too near zero to tell whether the crystal would distort."]}, "run_times": {"this_property": ["r²SCAN DFPT Γ-point phonons, permittivity and Born charges with their ground state (16 atoms, 48 k-points, 168-point k-mesh for the density and further k-points of its own for the field's response): 4.0 min on 16 vCPUs (AMD EPYC)."]}}